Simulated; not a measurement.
{"formula": "BaMn2P2", "space_group": "I4/mmm", "property": "surface energy and band edges", "of": {"face": "(1 0 1)", "termination": "P, with Mn at 0.40 Å beneath it as cut"}, "method": {"name": "r²SCAN on a slab, with HSE06 for the band edges that are marked so", "program": "dft", "known_error": "Magnets with a gap are untested, and on ten faces of other crystals ionisation energies were on average 0.8 eV too low in r²SCAN and 0.4 eV off in HSE06, and up to 1.7 and 1.1 too low."}, "notes": ["The slab was started in the crystal's magnetic order, and no other was tried at the face.", "The moments are sizes, for each element's outermost atoms, however deep those lie. Each is within a sphere whose radius is about 0.4 of its atom's shortest bond, so a change in that bond at the face changes the value by that alone.", "The cut breaks 14.5 Ba–P (3.43 Å), 7.2 Mn–Mn (2.85 Å) and 7.2 Mn–P (2.44 Å) bonds per nm², for the two new faces together.", "The slab's atoms weren't shaken in DFT, so any distortion that orders the orbitals at the face may have been missed. In our tests with a U on six faces whose ions have a choice of orbitals, shaking lowered two surface energies, by 12 and 23%.", "The slab is bare and stoichiometric. A learned potential (PET-OMat) chose its cut and starting positions, from which r²SCAN relaxed it, with its middle held. A reconstruction may have been missed.", "The remaining notes are on the crystal's structure and ground state.", "r²SCAN can choose the wrong magnetic order, or give one to a crystal that really has none."], "caution": "The crystal's structure or ground state is in some doubt; see the notes after the results.", "values": {"surface_energy_J_per_m2": 1.0, "ionisation_energy_eV": 4.43, "electron_affinity_eV": 3.97, "ionisation_energy_hse06_eV": 4.91, "electron_affinity_hse06_eV": 3.88, "gap_at_face_eV": 0.46, "tensile_surface_stress_averaged_over_directions_N_per_m": -0.2, "outer_atoms_move_out_from_slab_middle_A": {"P": -0.11}, "moment_within_spheres_of_topmost_atoms_μB": {"Mn": 3.84}, "their_moment_within_spheres_in_the_crystal_μB": {"Mn": 3.7}}, "structure": {"cell": {"a": 4.036, "c": 13.07}, "sites": [["Ba", "2a", 0, 0, 0], ["Mn", "4d", 0, 0.5, 0.25], ["P", "4e", 0, 0, 0.3544]], "relaxed_in": "r²SCAN", "starting_structure": "a calculated one from the Materials Project", "slab": {"atoms": 30, "thickness_A": 23.1, "surface_cell": {"a": 4.04, "b": 7.13, "gamma": 106.4}}}, "ground_state": {"method": "r²SCAN", "program": "dft", "energy_above_hull_meV_per_atom": 0, "magnetic_order": "antiferromagnetic"}, "notes_on_the_results": {"notes": ["Another cut of this face gives 0.98 J/m².", "The remaining notes are on the crystal's structure and ground state.", "Without a U, the gap in r²SCAN of a compound with moments on an open d shell can be several times too narrow."]}, "run_times": {"this_property": ["The learned potential PET-OMat, first guess at the structure, which DFT may not use (5 atoms): 10 s on 4 vCPUs (Intel Xeon).", "The learned potential PET-OMat, screening and relaxations of candidate slabs, 3 runs (at most 96 atoms): from 38 s (1 face) to 2.4 min (12 faces) on 16 vCPUs (AMD EPYC), summing to 3.7 min.", "r²SCAN relaxation in a fixed cell, 8 runs (spin-polarised, cell with vacuum): from 22 s (20 atoms, 16 k-points, 5 steps) to 2.1 min (60 atoms, 12 k-points, 4 steps) on 16 vCPUs (AMD EPYC), summing to 8.1 min.", "r²SCAN single point, 6 runs (spin-polarised): from 20 s (5 atoms, 336 k-points) to 71 s (20 atoms, 25 k-points, cell with vacuum) on 4 vCPUs (AMD EPYC), summing to 3.9 min.", "r²SCAN single point, 10 runs (spin-polarised): from 16 s (10 atoms, 144 k-points) to 2.4 min (60 atoms, 16 k-points, cell with vacuum) on 16 vCPUs (AMD EPYC), summing to 8.8 min.", "r²SCAN single point with band energies, 4 runs (spin-polarised, cell with vacuum): from 80 s (30 atoms, 25 k-points, bands at 28 k-points) to 4.5 min (60 atoms, 16 k-points, bands at 20 k-points) on 16 vCPUs (AMD EPYC), summing to 12 min.", "r²SCAN single point with band energies, 2 runs (5 atoms, bands at 1 k-point, spin-polarised): 7 s (75 k-points) and 13 s (243 k-points) on 4 vCPUs (AMD EPYC).", "HSE06 single point with band energies (5 atoms, 75 k-points, bands at 4 k-points, spin-polarised): 27 s on 16 vCPUs (AMD EPYC).", "HSE06 single point, 4 runs (spin-polarised, cell with vacuum): from 12 min (20 atoms, 8 k-points) to 75 min (40 atoms, 6 k-points) on 16 vCPUs (AMD EPYC), summing to 2.2 h.", "Together these used 45 vCPU-hours.", "These runs were for 4 cuts of its faces together."]}}